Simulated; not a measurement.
{"formula": "Li3CeBi2", "space_group": "P-3m1", "property": "band gap", "method": {"name": "HSE06, without phonons or spin–orbit coupling", "program": "dft", "known_error": "We have no test on such magnets, and in our tests on 44 magnetic insulators of 3d metals HSE06 missed the measured gap by 0.7 eV on average."}, "notes": ["Whether the gap is direct is judged in the zone of the magnetic cell, which is twice as large as the crystal's primitive cell and folds its bands.", "Spin–orbit coupling, which is left out, may narrow or close this gap.", "In our tests on 266 insulators with bismuth, it took 0.45 eV off the gap in the median, and up to 1.7.", "HSE06 with spin–orbit coupling isn't set up here for magnets.", "The remaining notes are on the crystal's structure and ground state.", "r²SCAN leaves the 4f electron of trivalent Ce at the Fermi level, which can make an insulator a metal. A partly filled 4f shell has several states in r²SCAN, and a calculation can end in one that is up to 0.1 eV per atom above the lowest.", "The ground state's two gaps alone don't show whether spin–orbit coupling has inverted the bands.", "r²SCAN can choose the wrong magnetic order, or give one to a crystal that really has none."], "structure": {"cell": {"a": 4.716, "c": 7.541}, "sites": [["Li", "1a", 0, 0, 0], ["Li", "2d", "1/3", "2/3", 0.1429], ["Ce", "1b", 0, 0, 0.5], ["Bi", "2d", "1/3", "2/3", 0.754]], "relaxed_in": "r²SCAN", "starting_structure": "a measured one from the Crystallography Open Database"}, "values": {"band_gap_eV": 0.43, "gap_type": "indirect", "least_direct_gap_eV": 0.77, "band_gap_with_spin_orbit_eV": null}, "ground_state": {"method": "r²SCAN", "program": "dft", "energy_above_hull_meV_per_atom": 0, "band_gap_eV": 0.62, "band_gap_with_spin_orbit_eV": 0.29, "magnetic_order": "antiferromagnetic"}, "run_times": {"this_property": ["HSE06 single point with band energies, 2 runs (12 atoms, 45 k-points, bands at 7 k-points, spin-polarised): 4.2 to 6.8 min each on 16 vCPUs (AMD EPYC).", "PBEsol+U single point, 2 runs (12 atoms, 12 k-points, spin-polarised): 8 to 56 s each on 4 vCPUs (AMD EPYC).", "PBEsol+U search for the lowest filling of the orbitals (12 atoms, 12 k-points, spin-polarised, light settings): 23 s on 4 vCPUs (AMD EPYC).", "Together these used 3.0 vCPU-hours."]}}